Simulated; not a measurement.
{"material": "Pm-3m PrCd(110) on P4/mmm TiAl(110)", "family": "joints between two conductors", "design": {"substrate": "TiAl", "film": "PrCd", "fit": 1}, "method": "One abrupt interface between two stoichiometric slabs in vacuum, at 0 K, with the film strained to the substrate. Indices are on the axes of each space group's standard setting. Each crystal was relaxed beforehand in r²SCAN+rVV10 in VASP. The learned potential PET-MAD ranked its faces and endings, and with D3 chose the arrangement, and but for magnetic metals and some other magnets set the film's thinning and inner displacements and each slab's far face, which DFT holds as they are. r²SCAN+rVV10 in our DFT code (PAW, 480 eV, dipole correction) relaxed up to 6 Å on each side of the interface, and the same atoms of each slab alone, for up to three pairs of endings. The values are those of the pair with the highest work of separation less the cost of its two cuts, which is the potential's less what the bare slabs gain in DFT.", "check_against_measurements": {"summary": "The works were compared with published values for 30 pairs. The 6 pairs of solid elements, whose values rest on estimated surface energies, were 0.27 J/m² off (root mean square), but the 24 of a metal on a carbide, nitride or boride, mostly measured as liquid drops and then raised by 28% (the median by which the solid metals' calculated surface energies exceed their liquids' measured surface tensions), were 1.3 J/m² too high on average, and their differences hardly beat predicting none (1.15 against 1.26 J/m²). The work functions of 41 faces, nearly all of elements, were 0.31 eV off, and 0.11 eV too low on average. Works between other compounds, and the distance, are unchecked. About a fifth of the library was added after this comparison: most of its magnets, ordered alloys and semimetals, every crystal of over 24 atoms, and those with Pr, Nd or a noble gas.", "properties": {"work of separation": {"bar": "missed, with an error in a change of 1.18 J/m², against a bar of 0.45 and 1.44 for predicting no change", "least_change_taken_as_resolved": "1.45 J/m²"}, "contact potential": {"bar": "missed, with an error in a change of 0.41 eV, against a bar of 0.30 and 0.82 for predicting no change", "least_change_taken_as_resolved": "0.45 eV"}}}, "warnings": ["The 4f electrons of Pr are held in the core, as for a trivalent atom, by pslibrary's PAW files with an added f projector that was set by agreement with VASP.", "Nothing tests how far the two crystals would react in time, or whether this interface could be grown. Other faces, endings or oxygen contents can give very different values."], "substrate": {"formula": "TiAl", "space_group": "P4/mmm", "lattice_lengths_A": [2.806, 2.806, 4.061], "face": "(110)", "cells_in_the_ending": 1, "outer_planes_before_relaxing": "TiAl, TiAl at 2.0 Å", "on_the_relaxed_bare_face": "each element's outermost atom lies at a depth of 0.0 Å for Al and 0.0 Å for Ti", "bare_work_function_eV": 4.2}, "film": {"formula": "PrCd", "space_group": "Pm-3m", "lattice_lengths_A": [3.85, 3.85, 3.85], "face": "(110)", "cells_in_the_ending": 1, "outer_planes_before_relaxing": "PrCd, PrCd at 2.7 Å", "on_the_relaxed_bare_face": "each element's outermost atom lies at a depth of 0.0 Å for Cd and 0.0 Å for Pr", "note": "The lattice lengths are the unstrained crystal's, and the bare levels the strained film's.", "bare_work_function_eV": 3.46}, "fit": "3 cells of PrCd(110) on 4 of TiAl(110), with [001] along [1-10], in 64.5 Å² and 78 atoms; the film is strained by +3.1% and −0.5% in the plane and −1.8% along its normal", "values": {"work_of_separation_J_per_m2": 2.07, "shortest_distance_across_A": 2.7, "contact_potential_eV": -0.74}, "standard_errors": {}, "definitions": {"work_of_separation_J_per_m2": "The energy to part the interface into two relaxed slabs, with the film still strained.", "shortest_distance_across_A": "The shortest distance between an atom of the substrate and one of the film.", "contact_potential_eV": "The film's work function less the substrate's, on the bare faces that join."}, "search": ["the learned potential PET-MAD, with D3's dispersion, relaxed 32 placings, and has a work of separation of 2.23 J/m² for this one", "TiAl ends, before relaxing and in one cell of its face, in TiAl, TiAl at 2.0 Å", "PrCd ends, before relaxing and in one cell of its face, in PrCd, PrCd at 2.7 Å", "TiAl's (110) is (100) on the fcc-like axes that are often used for it", "the potential has no spin, and was given La in place of Pr"], "other_endings": [], "bonding": "shortest distance across 2.70 Å (Pr–Ti, the film's atom first); contacts within 1.17 times their covalent radii and 0.7 Å of both atoms' shortest: Pr–Ti 4.7 per nm² at 2.70–3.18 Å, Cd–Al 6.2 per nm² at 2.76–3.02 Å, Cd–Ti 9.3 per nm² at 2.90–3.41 Å, Pr–Al 6.2 per nm² at 3.30–3.46 Å", "structure": {"cell_A": [[3.969, 0.0, 0.0], [0.0, 16.245, 0.0], [0.0, 0.0, 38.4]], "symbols": "Ti Al Ti Al Ti Al Ti Al Ti Al Ti Al Ti Al Ti Al Ti Al Ti Al Ti Al Ti Al Ti Al Ti Al Ti Al Ti Al Ti Al Ti Al Ti Al Ti Al Ti Al Ti Al Ti Al Ti Al Pr Cd Pr Cd Pr Cd Pr Cd Pr Cd Pr Cd Pr Cd Pr Cd Pr Cd Pr Cd Pr Cd Pr Cd Pr Cd Pr Cd Pr Cd", "substrate_atoms": 48, "positions_from_the_learned_potential_A": [[1.98, 16.24, 7.51], [3.97, 2.03, 7.51], [0.0, 16.24, 9.48], [1.98, 2.03, 9.44], [1.98, 16.24, 11.45], [3.97, 2.03, 11.44], [0.0, 16.22, 13.41], [1.99, 2.01, 13.38], [1.98, 0.01, 15.39], [0.02, 2.01, 15.34], [3.96, 0.13, 17.46], [2.02, 2.13, 17.29], [1.98, 4.06, 7.51], [3.97, 6.09, 7.51], [0.0, 4.06, 9.48], [1.98, 6.09, 9.44], [1.98, 4.06, 11.45], [3.97, 6.09, 11.44], [0.01, 4.06, 13.36], [1.99, 6.11, 13.38], [2.0, 4.06, 15.26], [0.02, 6.11, 15.34], [0.07, 4.06, 17.16], [2.02, 6.0, 17.29], [1.98, 8.12, 7.51], [3.97, 10.15, 7.51], [0.0, 8.12, 9.48], [1.98, 10.15, 9.44], [1.98, 8.12, 11.45], [3.97, 10.15, 11.44], [0.0, 8.15, 13.4], [1.98, 10.16, 13.43], [1.99, 8.12, 15.39], [3.95, 10.14, 15.47], [3.97, 7.99, 17.46], [1.94, 10.1, 17.44], [1.98, 12.18, 7.51], [3.97, 14.21, 7.51], [0.0, 12.18, 9.48], [1.98, 14.21, 9.44], [1.98, 12.18, 11.45], [3.97, 14.21, 11.44], [3.96, 12.18, 13.43], [1.98, 14.21, 13.43], [1.96, 12.19, 15.41], [3.95, 14.23, 15.47], [3.91, 12.19, 17.43], [1.94, 14.27, 17.44], [3.74, 9.47, 30.89], [1.76, 6.76, 30.64], [3.74, 6.76, 28.0], [1.77, 9.48, 28.27], [3.74, 9.47, 25.34], [1.76, 6.77, 25.34], [3.73, 6.71, 22.57], [1.77, 9.43, 22.8], [3.77, 9.69, 20.18], [1.72, 7.0, 19.84], [3.74, 4.05, 30.89], [1.76, 1.35, 30.64], [3.74, 1.35, 28.0], [1.77, 4.06, 28.27], [3.74, 4.06, 25.34], [1.76, 1.35, 25.34], [3.74, 1.42, 22.56], [1.72, 4.07, 22.48], [3.47, 4.06, 19.63], [1.74, 1.11, 19.83], [3.74, 14.88, 30.89], [1.76, 12.18, 30.64], [3.74, 12.18, 28.0], [1.77, 14.89, 28.27], [3.74, 14.89, 25.34], [1.76, 12.18, 25.34], [3.79, 12.19, 22.48], [1.77, 14.95, 22.81], [3.77, 14.67, 20.18], [1.85, 12.19, 19.58]], "relaxed_positions_A": [[1.98, 16.24, 7.51], [3.97, 2.03, 7.51], [0.0, 16.24, 9.48], [1.98, 2.03, 9.44], [1.98, 16.24, 11.45], [3.97, 2.03, 11.44], [-0.0, 16.21, 13.42], [1.99, 2.0, 13.4], [1.98, 0.01, 15.41], [0.01, 2.01, 15.37], [3.96, 0.13, 17.48], [2.02, 2.15, 17.32], [1.98, 4.06, 7.51], [3.97, 6.09, 7.51], [0.0, 4.06, 9.48], [1.98, 6.09, 9.44], [1.98, 4.06, 11.45], [3.97, 6.09, 11.44], [0.0, 4.06, 13.37], [1.99, 6.12, 13.4], [2.0, 4.06, 15.26], [0.01, 6.11, 15.37], [0.07, 4.06, 17.16], [2.02, 5.98, 17.32], [1.98, 8.12, 7.51], [3.97, 10.15, 7.51], [0.0, 8.12, 9.48], [1.98, 10.15, 9.44], [1.98, 8.12, 11.45], [3.97, 10.15, 11.44], [-0.0, 8.15, 13.42], [1.98, 10.16, 13.46], [1.98, 8.11, 15.41], [3.95, 10.14, 15.52], [3.96, 7.99, 17.48], [1.94, 10.1, 17.47], [1.98, 12.18, 7.51], [3.97, 14.21, 7.51], [0.0, 12.18, 9.48], [1.98, 14.21, 9.44], [1.98, 12.18, 11.45], [3.97, 14.21, 11.44], [3.96, 12.18, 13.44], [1.98, 14.21, 13.46], [1.96, 12.18, 15.45], [3.95, 14.23, 15.52], [3.91, 12.18, 17.48], [1.94, 14.27, 17.47], [3.74, 9.47, 30.9], [1.76, 6.76, 30.65], [3.74, 6.76, 28.01], [1.77, 9.47, 28.28], [3.74, 9.47, 25.35], [1.76, 6.77, 25.35], [3.76, 6.72, 22.58], [1.78, 9.42, 22.8], [3.79, 9.67, 20.17], [1.74, 6.99, 19.87], [3.74, 4.05, 30.9], [1.76, 1.35, 30.65], [3.74, 1.35, 28.01], [1.77, 4.06, 28.28], [3.74, 4.06, 25.35], [1.76, 1.35, 25.35], [3.76, 1.41, 22.58], [1.75, 4.06, 22.62], [3.48, 4.06, 19.8], [1.74, 1.12, 19.87], [3.74, 14.88, 30.9], [1.76, 12.18, 30.65], [3.74, 12.18, 28.01], [1.77, 14.89, 28.28], [3.74, 14.89, 25.35], [1.76, 12.18, 25.35], [3.79, 12.18, 22.57], [1.78, 14.96, 22.8], [3.79, 14.69, 20.17], [1.86, 12.18, 19.66]], "largest_force_eV_per_A": 0.078}, "run_times": ["structure search with the learned potential PET-MAD and D3 (78 atoms): 108 s on 16 vCPUs (AMD EPYC).", "r²SCAN+rVV10 relaxation of a slab in our DFT code, 3 runs (30 to 78 atoms): 53 to 234 s each on 16 vCPUs (AMD EPYC).", "r²SCAN+rVV10 single point of a slab in our DFT code, 3 runs (30 to 78 atoms): 42 to 109 s each on 16 vCPUs (AMD EPYC, Intel Xeon)."]}